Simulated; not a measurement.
{"formula": "VPd5", "space_group": "Amm2", "property": "electric field gradients and quadrupole couplings", "method": {"name": "r²SCAN", "program": "our DFT code", "known_error": "In our tests on 74 crystals, none a known magnet or with a U, 83 quadrupole couplings lay typically 10% from the measured ones, but small ones can be far off, and in four salts with nearly degenerate d orbitals Fe's Mössbauer splittings were mostly 1.6 to 3 times too large."}, "notes": ["The gradients are for atoms at rest. Vzz is the tensor's principal value of largest size. A coupling is the size of eQVzz/h, for the isotope's tabulated quadrupole moment Q (Stone, IAEA, INDC(NDS)-0833, 2021). A site's number counts its element's sites in the structure's order.", "At Pd1, Pd2, Pd3 and Pd4, a coarser mesh of k-points may change the gradient by up to a quarter, or by 0.04 × 10²¹ V/m² where it is small.", "The gradients are those of the magnetic state, whose order, uneven filling of the orbitals or slight distortion can give a site a gradient or an asymmetry that the structure's symmetry forbids. Where it makes a site's atoms differ, the largest is given. An NQR line leaves out the hyperfine field of that order, which would split it.", "The remaining notes are on the crystal's structure and ground state.", "r²SCAN can give a metal moments that are too large, or that the real one lacks, and can choose the wrong order."], "caution": "Some of these results are doubtful; see the notes after them.", "values": {"sites": {"V": {"Vzz_1e21_V_per_m2": -1.85, "asymmetry": 0.82, "Vzz_axis": "along b (towards a neighbouring V)", "isotope": "51V", "quadrupole_coupling_size_MHz": 2.32, "highest_NQR_line_MHz": 0.462}, "Pd1": {"Vzz_1e21_V_per_m2": 9.16, "asymmetry": 0.24, "isotope": "105Pd", "quadrupole_coupling_size_MHz": 146, "highest_NQR_line_MHz": 43.4}, "Pd2": {"Vzz_1e21_V_per_m2": 7.54, "asymmetry": 0.59, "isotope": "105Pd", "quadrupole_coupling_size_MHz": 120, "highest_NQR_line_MHz": 34.1}, "Pd3": {"Vzz_1e21_V_per_m2": -4.46, "asymmetry": 0.27, "isotope": "105Pd", "quadrupole_coupling_size_MHz": 71.1, "highest_NQR_line_MHz": 21.0}, "Pd4": {"Vzz_1e21_V_per_m2": 7.2, "asymmetry": 0.02, "isotope": "105Pd", "quadrupole_coupling_size_MHz": 115, "highest_NQR_line_MHz": 34.5}, "Pd5": {"Vzz_1e21_V_per_m2": null}}}, "structure": {"cell": {"a": 4.468, "b": 2.787, "c": 14.167}, "sites": [["V", "2a", 0, 0, 0], ["Pd", "2a", 0, 0, 0.3375], ["Pd", "2a", 0, 0, 0.6584], ["Pd", "2b", 0.5, 0, 0.1081], ["Pd", "2b", 0.5, 0, 0.444], ["Pd", "2b", 0.5, 0, 0.7758]], "relaxed_in": "r²SCAN", "starting_structure": "a calculated one from the Alexandria database"}, "ground_state": {"method": "r²SCAN", "program": "our DFT code", "energy_above_hull_meV_per_atom": 42, "magnetic_order": "antiferromagnetic"}, "notes_on_the_results": {"notes": ["In 10²¹ V/m², Vzz comes out as −0.54 (asymmetry 0.61) at Pd5. That isn't given as a value, since it changes much with the k-points.", "By Löwdin's projections, V's d orbitals hold 3.69 electrons, and dxy + dx²−y² − (dxz + dyz)/2 − dz² is −0.23, with z along the axis of Vzz. These counts move charge from anions to cations, so they compare only between sites with like neighbours, and to about 0.03 electron. A positive imbalance makes Vzz more positive, but uneven p orbitals, which aren't counted, often outweigh it.", "The gradient at Pd1, Pd2, Pd3 and Pd4 is what is left of large parts that cancel. In our repeats of gradients over 0.3 × 10²¹ V/m² that passed our other checks, our DFT code's and VASP's sizes differed by over a quarter at 3 of 36 sites of Pd and 12 of 55 of Pt.", "Where the asymmetry is near 1, Vzz's sign and axis say little.", "The remaining notes are on the crystal's structure and ground state.", "The crystal lies 42 meV per atom above another structure of this formula, one from Alexandria in space group Cmmm."]}, "run_times": {"this_property": ["Our DFT code, r²SCAN single point with electric field gradients, 2 runs (12 atoms, spin-polarised): 1.7 min (540 k-points) and 2.1 min (1,152 k-points) on 16 vCPUs (Intel Xeon).", "Our DFT code, r²SCAN single point (12 atoms, 540 k-points, spin-polarised): 1.7 min on 16 vCPUs (Intel Xeon).", "Together these used 89 vCPU-minutes."]}}